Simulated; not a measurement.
{"formula": "Sr3Pd", "space_group": "Cmcm", "property": "relaxed structure and formation energy", "method": {"name": "r²SCAN+rVV10", "program": "dft", "known_error": "On layered crystals in our tests, it missed measured formation enthalpies by 0.08 eV per atom and volumes by 1.9% on average. Its competing phases and elements may have used any of our builds. Put on one zero, their energies agreed within 0.13 meV per atom in nine of ten, but about one magnetic run in fifty ended in another state."}, "notes": ["The hull is built from a list of measured and predicted phases of these elements, in the same method. Most of those were relaxed by a learned potential and then loosely by DFT, which in a few left the potential's cell as it was.", "In our tests the cohesive energies of 22 transition metals missed by 0.4 eV per atom on average, and a compound carries its elements' errors in proportion.", "The states at the Fermi level are averaged over about 0.1 eV.", "A label such as Sr1 counts that element's sites, in the structure's order."], "caution": "Some of these results are doubtful; see the notes after them.", "values": {"formation_energy_eV_per_atom": -0.325, "energy_above_hull_meV_per_atom": 14, "cohesive_energy_eV_per_atom": 2.89, "band_gap_eV": 0.0, "states_at_fermi_level_per_eV_per_atom": 0.46, "unenhanced_sommerfeld_coefficient_mJ_per_K2_per_mol_of_atoms": 1.09, "density_g_per_cm3": 3.96, "volume_Å3_per_atom": 38.72, "magnetic_order": "none", "dimensions_of_bonding": 2, "is_polar": false, "nearest_neighbours_Å": {"Sr–Pd": 3.07}, "neighbours": {"Sr1": "2 Pd at 3.07 Å (88° apart) and 4 Sr at 4.04 Å", "Sr2": "3 Pd (2 at 3.21 and 1 at 3.59 Å) and 5 Sr (1 at 3.70, 2 at 3.87 and 2 at 4.04 Å)", "Pd": "8 Sr (2 at 3.07, 4 at 3.21 and 2 at 3.59 Å)"}, "lowest_mixture_of_other_formulas": [{"formula": "Sr7Pd3", "space_group": "Pnma", "share_of_atoms": 0.682, "formation_energy_eV_per_atom": -0.401, "structure_is_by_analogy": true}, {"formula": "Sr6Pd", "space_group": "Pnma", "share_of_atoms": 0.318, "formation_energy_eV_per_atom": -0.204, "structure_is_from": "Alexandria"}], "energy_above_that_mixture_meV_per_atom": 14}, "structure": {"cell": {"a": 4.27, "b": 14.028, "c": 10.342}, "sites": [["Sr", "4c", 0, 0.0866, 0.25], ["Sr", "8f", 0, 0.3524, 0.071], ["Pd", "4c", 0, 0.7442, 0.25]], "relaxed_in": "r²SCAN+rVV10", "before_relaxation": {"source": "a calculated one from the Open Quantum Materials Database", "space_group": "Cmcm", "cell": {"a": 4.324, "b": 13.873, "c": 10.21}, "sites": [["Sr", "4c", 0, 0.0804, 0.25], ["Sr", "8f", 0, 0.3523, 0.0681], ["Pd", "4c", 0, 0.7419, 0.25]]}}, "notes_on_the_results": {"notes": ["DFT reaches this structure both by itself and after a learned potential has taken the relaxation's first steps. No distortion of lower symmetry was looked for, except any that an order of spins or orbitals brings, so the crystal may be unstable against one.", "The strongest bonds, judged by their lengths, form layers, and the shortest contact between those is Sr–Sr at 4.33 Å.", "The formation energy is relative to fcc Sr (ferromagnetic in r²SCAN+rVV10, unlike the real metal; the moments lower that metal by about 8 meV per Sr atom) and fcc Pd (ferromagnetic in r²SCAN+rVV10, unlike the real metal; the moments lower that metal by about 10 meV per Pd atom).", "Another structure of this formula, one built by analogy with a form of Ca₃Pd, in space group Pnma, is level with the crystal, and has nearly the same volume.", "No moments survive from a start with parallel spins.", "The Sr–Sr contact of 4.33 Å isn't counted as a bond, but is at most 5% longer than the bonds in Sr metal, so the crystal's bonding may well be three-dimensional after all."]}, "run_times": {"relaxation_and_ground_state": ["The learned potential PET-MAD, first guess at the structure, which DFT may not use (8 atoms): 8 s on 4 vCPUs (AMD EPYC).", "r²SCAN+rVV10 single point, 4 runs (8 atoms): from 9 s (120 k-points, light settings) to 67 s (48 k-points, spin-polarised) on 4 vCPUs (AMD EPYC), summing to 2.5 min.", "r²SCAN+rVV10 relaxation, 3 runs (8 atoms): from 8 s (81 k-points, 3 steps) to 17 s (288 k-points, 4 steps) on 16 vCPUs (AMD EPYC), summing to 39 s.", "r²SCAN+rVV10 single point with band energies (8 atoms, 162 k-points, bands at 166 k-points): 11 s on 16 vCPUs (AMD EPYC).", "Together these used 24 vCPU-minutes."]}}